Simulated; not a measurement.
{"formula": "Sr3SnSe4", "space_group": "Pmm2", "property": "dielectric response", "method": {"name": "r²SCAN perturbation theory for the field, and r²SCAN+rVV10 finite displacements for the vibrations, at 0 K", "program": "dft", "known_error": "In our tests against measurements, in r²SCAN, electronic permittivities of main-group and closed-shell compounds were typically 4% too high (65 crystals), and static ones from 20 to 40 were 16% off (20, mostly measured at room temperature)."}, "notes": ["In our tests on crystals that have gaps under 1.5 eV and no Pb or Bi, the electronic permittivity was up to 40% off.", "The indices and the reflectance, at normal incidence, hold well below the gap and above the vibrations, and the polarisability is by Clausius and Mossotti's relation. A single permittivity is a mean over directions, and the single index and the reflectance follow from the mean electronic permittivity. The principal indices are listed lowest first, and the birefringence is their spread.", "Tensors have x along a and y in the plane of a and b, and a Born tensor is that of the atom at its site's listed position, with a row for each direction of the field. An element's sites are numbered in the structure's order.", "The listed frequencies are harmonic, at Γ and transverse, with each degenerate set given once. Stability away from Γ wasn't calculated.", "The static permittivity is for a cell that keeps its shape, so it leaves out any part from a piezoelectric strain.", "The values leave out spin–orbit coupling."], "caution": "Some of these results are doubtful; see the notes after them.", "values": {"static_permittivity": 26.4, "electronic_permittivity": 7.51, "ionic_permittivity": 18.9, "refractive_index": 2.74, "principal_refractive_indices": [2.474, 2.79, 2.937], "birefringence": 0.463, "reflectance_below_the_gap": 0.217, "electronic_polarisability_Å3_per_formula_unit": 39.0, "static_permittivity_tensor": [[39.5, 0, 0], [0, 23.7, 0], [0, 0, 15.9]], "electronic_permittivity_tensor": [[8.62, 0, 0], [0, 6.12, 0], [0, 0, 7.78]], "born_charges_e": [{"site": "Sr1", "mean": 2.55, "tensor": [[2.37, 0, 0], [0, 2.89, 0], [0, 0, 2.39]]}, {"site": "Sr2", "mean": 2.26, "tensor": [[2.25, 0, 0], [0, 2.21, -0.02], [0, -0.21, 2.34]]}, {"site": "Sn", "mean": 3.78, "tensor": [[4.8, 0, 0], [0, 3.56, 0], [0, 0, 2.99]]}, {"site": "Se1", "mean": -2.49, "tensor": [[-2.33, 0, 0], [0, -2.81, 0], [0, 0, -2.34]]}, {"site": "Se2", "mean": -3.35, "tensor": [[-5.03, 0, 0], [0, -1.61, 0], [0, 0, -3.42]]}, {"site": "Se3", "mean": -2.51, "tensor": [[-2.15, 0, 0], [0, -3.22, 0.02], [0, -0.14, -2.15]]}], "infrared_active_frequencies_cm-1": [40, 41, 44, 61, 62, 64, 68, 99, 107, 117, 124, 147, 148, 149, 150, 150, 151, 158, 169], "permittivity_that_each_adds": [0.33, 1.14, 0.02, 1.26, 0.04, 6.66, 4.12, 0.3, 0.81, 0.26, 0.85, 1.1, 1.15, 0.03, 0.42, 0.13, 0.11, 0.01, 0.12], "other_optical_frequencies_cm-1": [45, 149], "highest_polar_longitudinal_frequency_cm-1": 200}, "structure": {"cell": {"a": 4.365, "b": 12.399, "c": 4.412}, "sites": [["Sr", "1a", 0, 0, 0], ["Sr", "2h", 0.5, 0.2528, 0.4968], ["Sn", "1b", 0, 0.5, 0.014], ["Se", "1c", 0.5, 0, 0.4998], ["Se", "1d", 0.5, 0.5, 0.4311], ["Se", "2g", 0, 0.2526, 0.9985]], "relaxed_in": "r²SCAN+rVV10", "starting_structure": "a calculated one from the Open Quantum Materials Database"}, "ground_state": {"method": "r²SCAN+rVV10", "program": "dft", "energy_above_hull_meV_per_atom": 20, "magnetic_order": "none"}, "notes_on_the_results": {"notes": ["The least direct gap is only 0.91 eV in r²SCAN+rVV10, whose gaps are usually too narrow, so the electronic permittivity and the figures that grow with it may be too large. In our tests r²SCAN's ε∞ was 7% above measurement in GaAs, but 29% in Cu₂O, whose band edge has d states.", "Of the 18.9 that the ions add to the mean permittivity, 6.66 comes from the vibration at 64 cm⁻¹ (kinetic energy 57% Sn and 36% Se) and 4.12 from that at 68 cm⁻¹ (66% Sn and 33% Se). The lowest vibration that adds 0.1 or more is at 40 cm⁻¹ (50% Se, 33% Sn and 17% Sr), and adds 0.33. The polar vibrations' mean frequency, weighted by what each adds and taken over inverse squares, is 68 cm⁻¹.", "The lowest optical vibration's kinetic energy is 50% Se, 33% Sn and 17% Sr, and the highest one's 66% Se and 27% Sr.", "The remaining notes are on the crystal's structure and ground state.", "At its size, the gap in r²SCAN+rVV10 is typically 20 to 40% too narrow, by our tests, and can be under half the real one."]}, "run_times": {"this_property": ["r²SCAN+rVV10 finite-difference Γ-point phonons with their ground state (8 atoms, 100 k-points): 75 s on 16 vCPUs (AMD EPYC).", "r²SCAN DFPT permittivity and Born charges with their ground state (8 atoms, 100 k-points, 243-point k-mesh for the density and further k-points of its own for the field's response): 90 s on 16 vCPUs (AMD EPYC).", "Together these used 44 vCPU-minutes."]}}